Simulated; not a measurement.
{"material": "amorphous Ti₆₁Ge₂₂Nb₁₇ oxide", "family": "optical oxide films and glasses", "design": {"base": "Ti", "second": "Nb", "second_percent": 17, "third": "Ge", "third_percent": 22, "fourth": null, "fourth_percent": 0}, "nominal_atomic_percent": {"Ge": 7.13, "Nb": 5.51, "O": 67.59, "Ti": 19.77}, "method": "One cell of this glass, which learned potentials quenched from the melt and DFT then relaxed. One cell's values scatter about the glass's. Springs kept the hot anions from pairing. So fast a quench leaves more disorder than a real glass has, and the composition may really crystallise or unmix. VASP then calculated the cells in r²SCAN+rVV10 at one k-point, without spin. A cell counts as relaxed if no force is over 0.15 eV/Å. A learned potential proposes how the ions follow a strain or a field, and directions in which it slides are pinned. That can leave one cell's modulus a fifth too high. The moduli are Voigt's averages, an upper bound. Neighbours are counted within 1.32 times the cation's usual distance to its three nearest anions, and their means are over the cations. The mean bond length averages each kind of bond's median. The formation energy is from the elements' crystals and molecules, whose runs had their own cutoff and k-meshes, with no correction. The electrons' responses are plain r²SCAN's. The spectrum is of independent electrons on a finer mesh, with the empty bands raised by HSE06's shift. Tauc's line is fitted where α is 30,000 to 200,000 per cm, and no gap is given where it ends well below the cells' lowest transitions. The index is at 633 nm, from ε∞ in a finite field, with that spectrum's dispersion.", "check_against_measurements": {"summary": "Against measurements on dense films and bulk glasses of oxides and oxynitrides, this method's mean error, and its root-mean-square error in a change, were: density 1% low and 5% (45 cases); Young's modulus 18% low and 21% (29 cases); index 1% high and 3% (34 cases); dielectric constant κ 3% low and 37% (76 cases); Tauc gap 13% low and 23% (31 cases, and 1 with no value). Over amorphous materials of all sorts, they were 1% high and 2% for 50 bond lengths, and 1% high and 13% for 53 coordination numbers. No formation energy or thermal conductivity was compared.", "properties": {"density": {"bar": "met", "least_change_taken_as_resolved": "12%"}, "Young's modulus": {"bar": "missed, with an error in a change of 21% (23% among films), against a bar of 11% and 64% for predicting no change", "least_change_taken_as_resolved": "26%"}, "refractive index": {"bar": "missed, with an error in a change of 4.1% among films, against a bar of 3.5% and 19% for predicting no change", "least_change_taken_as_resolved": "7%"}, "dielectric constant κ": {"bar": "missed, with an error in a change of 37% (45% among films), against a bar of 15% and 90% for predicting no change", "least_change_taken_as_resolved": "57%"}, "Tauc gap": {"bar": "missed, with an error in a change of 23%, against a bar of 9% and 39% for predicting no change", "least_change_taken_as_resolved": "26%"}, "mean bond length": {"bar": "missed, with an error in a change of 2.7% among films, against a bar of 2% and 22% for predicting no change", "least_change_taken_as_resolved": "4%"}, "mean coordination number": {"bar": "missed, with an error in a change of 13% (15% among films), against a bar of 10% and 69% for predicting no change", "least_change_taken_as_resolved": "17%"}}}, "atoms_in_the_cell": {"Ge": 7, "Nb": 6, "O": 69, "Ti": 20}, "density_g_per_cm3": 4.0, "youngs_modulus_gpa": 90.7, "mean_coordination": 5.242, "mean_bond_length_angstrom": 1.907, "formation_energy_ev_per_atom": -2.858, "static_dielectric_constant": 18.854, "refractive_index": 2.179, "tauc_gap_ev": 4.189, "bulk_modulus_gpa": 76.265, "shear_modulus_gpa": 34.837, "electronic_dielectric_constant": 4.51, "hse06_gap_between_levels_at_gamma_ev": 4.454, "failures": [], "structure_from_the_learned_potential": {"cubic_cell_side_angstrom": 10.948, "positions_angstrom": {"Ge": [[3.835, 1.301, 6.991], [10.805, 2.723, 8.02], [1.82, 3.863, 10.423], [0.89, 6.219, 1.208], [8.938, 8.53, 2.13], [6.271, 9.165, 1.046], [3.361, 1.467, 0.535]], "Nb": [[6.328, 6.596, 3.519], [5.682, 10.24, 4.229], [2.605, 8.984, 4.736], [1.882, 4.483, 3.841], [7.872, 1.606, 9.607], [3.159, 4.439, 7.542]], "O": [[7.879, 1.887, 2.911], [4.575, 8.814, 1.518], [0.623, 9.962, 1.465], [10.664, 3.997, 6.83], [2.939, 1.133, 5.49], [7.522, 8.396, 6.432], [2.306, 7.605, 6.167], [7.169, 1.745, 0.507], [0.804, 2.864, 9.44], [1.804, 5.621, 8.084], [8.688, 8.743, 8.6], [10.126, 1.542, 2.084], [10.567, 7.171, 7.218], [5.536, 3.745, 1.222], [9.281, 0.67, 10.565], [3.793, 10.32, 3.775], [7.857, 5.74, 3.149], [6.084, 8.445, 10.344], [0.502, 5.927, 4.686], [8.785, 6.11, 5.699], [1.724, 7.726, 0.855], [6.675, 6.764, 7.904], [7.411, 0.232, 8.472], [3.945, 10.846, 7.992], [0.777, 5.21, 10.754], [6.011, 5.414, 9.908], [5.396, 2.026, 6.712], [4.454, 9.125, 5.803], [9.461, 7.871, 3.647], [1.788, 9.934, 6.628], [4.5, 1.985, 10.26], [2.85, 7.799, 3.431], [6.372, 10.42, 2.482], [10.598, 1.038, 4.553], [0.963, 9.841, 4.277], [2.234, 2.813, 0.8], [7.699, 10.067, 0.402], [4.949, 6.229, 2.386], [7.23, 7.925, 1.959], [1.876, 1.005, 2.806], [2.458, 8.819, 9.292], [9.373, 4.17, 4.312], [6.287, 8.407, 4.275], [5.452, 1.335, 4.135], [9.57, 8.191, 0.521], [6.227, 3.593, 3.914], [8.629, 5.284, 8.062], [4.505, 7.815, 7.901], [0.555, 3.365, 3.536], [9.131, 2.538, 8.554], [2.213, 5.537, 2.216], [5.614, 6.256, 5.304], [9.678, 10.227, 6.478], [9.182, 10.226, 2.556], [8.467, 2.309, 5.497], [0.05, 9.777, 9.794], [0.396, 1.285, 7.235], [4.389, 1.445, 1.977], [2.887, 2.605, 7.704], [3.396, 4.321, 9.732], [3.299, 3.286, 3.734], [7.046, 4.008, 6.521], [4.887, 4.913, 7.587], [10.405, 5.957, 2.117], [2.469, 4.792, 5.767], [6.903, 10.813, 5.642], [2.635, 10.94, 0.032], [6.655, 3.17, 9.251], [3.987, 6.815, 10.798]], "Ti": [[5.182, 3.688, 10.43], [1.516, 9.515, 10.801], [8.748, 7.06, 7.388], [6.587, 2.438, 5.381], [9.702, 6.07, 3.824], [8.488, 0.711, 1.466], [3.619, 7.298, 1.555], [8.004, 10.081, 7.002], [6.793, 4.879, 8.202], [3.141, 9.204, 7.74], [0.334, 10.936, 6.016], [6.065, 2.488, 2.482], [8.896, 4.251, 6.15], [3.351, 1.408, 3.701], [1.067, 6.323, 6.505], [9.603, 2.38, 3.8], [0.287, 0.074, 2.798], [5.723, 7.7, 6.358], [9.25, 9.487, 10.164], [5.261, 7.12, 9.533]]}}, "structure_relaxed_by_dft": {"cubic_cell_side_angstrom": 10.909, "positions_angstrom": {"Ge": [[3.786, 1.277, 6.982], [10.775, 2.693, 8.004], [1.802, 3.865, 10.395], [0.863, 6.213, 1.192], [8.913, 8.494, 2.128], [6.23, 9.153, 1.035], [3.351, 1.459, 0.517]], "Nb": [[6.32, 6.563, 3.46], [5.689, 10.187, 4.238], [2.609, 8.969, 4.704], [1.9, 4.472, 3.831], [7.838, 1.613, 9.599], [3.164, 4.426, 7.522]], "O": [[7.833, 1.856, 2.977], [4.54, 8.785, 1.532], [0.594, 9.952, 1.411], [10.64, 3.954, 6.792], [2.886, 1.117, 5.471], [7.512, 8.375, 6.387], [2.344, 7.587, 6.166], [7.134, 1.79, 0.565], [0.792, 2.83, 9.439], [1.79, 5.594, 8.055], [8.653, 8.736, 8.559], [10.064, 1.562, 2.084], [10.547, 7.172, 7.184], [5.456, 3.744, 1.245], [9.247, 0.699, 10.565], [3.788, 10.28, 3.749], [7.834, 5.678, 3.106], [6.027, 8.444, 10.283], [0.508, 5.905, 4.669], [8.737, 6.086, 5.672], [1.706, 7.722, 0.863], [6.684, 6.741, 7.868], [7.391, 0.243, 8.447], [3.905, 10.772, 7.974], [0.747, 5.216, 10.688], [6.019, 5.414, 9.906], [5.338, 2.028, 6.69], [4.471, 9.094, 5.761], [9.401, 7.838, 3.658], [1.785, 9.878, 6.585], [4.494, 1.985, 10.194], [2.841, 7.744, 3.433], [6.373, 10.406, 2.468], [10.578, 1.034, 4.538], [0.959, 9.817, 4.232], [2.24, 2.817, 0.81], [7.649, 10.068, 0.378], [4.911, 6.174, 2.368], [7.202, 7.889, 1.918], [1.883, 1.006, 2.742], [2.409, 8.72, 9.246], [9.323, 4.156, 4.302], [6.302, 8.368, 4.239], [5.406, 1.323, 4.122], [9.551, 8.199, 0.502], [6.204, 3.565, 3.93], [8.628, 5.258, 8.036], [4.497, 7.768, 7.856], [0.569, 3.351, 3.561], [9.093, 2.53, 8.533], [2.194, 5.508, 2.182], [5.613, 6.224, 5.258], [9.651, 10.151, 6.418], [9.154, 10.191, 2.56], [8.464, 2.297, 5.517], [0.043, 9.813, 9.705], [0.39, 1.239, 7.236], [4.392, 1.414, 1.953], [2.842, 2.593, 7.687], [3.375, 4.333, 9.702], [3.319, 3.267, 3.695], [7.03, 3.96, 6.533], [4.895, 4.908, 7.606], [10.343, 5.944, 2.103], [2.511, 4.786, 5.736], [6.878, 10.807, 5.63], [2.655, 10.877, 0.002], [6.643, 3.176, 9.26], [3.953, 6.796, 10.752]], "Ti": [[5.147, 3.701, 10.411], [1.49, 9.488, 10.733], [8.726, 7.032, 7.346], [6.566, 2.389, 5.36], [9.663, 6.029, 3.821], [8.411, 0.717, 1.508], [3.592, 7.261, 1.554], [8.001, 10.037, 7.005], [6.787, 4.852, 8.198], [3.114, 9.119, 7.713], [0.349, 10.882, 5.982], [6.029, 2.47, 2.467], [8.859, 4.209, 6.154], [3.349, 1.401, 3.687], [1.082, 6.315, 6.484], [9.583, 2.376, 3.805], [0.299, 0.101, 2.759], [5.725, 7.654, 6.323], [9.218, 9.51, 10.122], [5.232, 7.087, 9.497]]}}, "run_times": ["melt and quench on the learned potential PET-MAD-S 1.6 (with VASP's single points, to correct its pressure), 6 runs (98 to 102 atoms): 4,325 to 5,045 s each on 4 vCPUs (Intel Xeon).", "r²SCAN+rVV10 relaxation in VASP, 6 runs (98 to 102 atoms): 880 to 4,953 s each on 16 vCPUs (AMD EPYC, Intel Xeon).", "r²SCAN response to a field in VASP, 4 runs (98 to 102 atoms): 2,691 to 3,389 s each on 16 vCPUs (AMD EPYC).", "r²SCAN response to a field in VASP (again, by damped steps, as the Born charges had missed their sum rule), 2 runs (102 atoms): 5,011 to 5,106 s each on 16 vCPUs (AMD EPYC).", "r²SCAN+rVV10 force constants in VASP, 4 runs (98 to 102 atoms): 1,406 to 3,796 s each on 16 vCPUs (AMD EPYC, Intel Xeon).", "r²SCAN+rVV10 elastic constants in VASP, 6 runs (98 to 102 atoms): 1,821 to 6,963 s each on 16 vCPUs (AMD EPYC, Intel Xeon).", "HSE06 levels in VASP, 4 runs (98 to 102 atoms): 321 to 547 s each on 16 vCPUs (AMD EPYC, Intel Xeon).", "r²SCAN optical spectrum in VASP, 4 runs (98 to 102 atoms): 870 to 1,558 s each on 16 vCPUs (AMD EPYC, Intel Xeon)."]}